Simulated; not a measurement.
{"formula": "Cs2KMnF6", "space_group": "I4/mmm", "property": "relaxed structure and ground state", "method": {"name": "r²SCAN+U (U = 1.7 eV on Mn)", "program": "dft", "in_general": "The crystal is relaxed with density functional theory in a plane-wave PAW code, using r²SCAN+U, with spin. That is r²SCAN, a meta-GGA functional, with Dudarev's U of 1.4 eV on Ti, 1 eV on V, 1 eV on Cr, 1.7 eV on Mn, 2.5 eV on Fe, 2.3 eV on Co, 2.4 eV on Ni, 2.7 eV on Mo and 3 eV on W. DFT starts from a learned potential's guess (PET-MAD or PET-OMat) where that lies near the starting structure, and from the starting structure too where the guess goes far. A few collinear magnetic orders are tried wherever a moment survives, and the relaxation keeps the starting symmetry unless such an order, or an order of the orbitals, lowers it. All this is at 0 K, for perfectly ordered crystals, without zero-point energy, spin–orbit coupling or long-range dispersion forces. Each U acts on the metal's d orbitals, made orthogonal to its neighbours' orbitals. Shinagawa et al. fitted the values to oxides' enthalpies and cathodes' voltages (2026, arXiv:2611.35542), and we refitted V's and Fe's to measured enthalpies, since theirs act on other orbitals and are too strong on these. With a U the d electrons can settle in several states. So where a magnetic ion's electrons have a choice of orbitals, or a magnet has little or no gap, the DFT code searches for the lowest state within the cell. Where its orbitals have less symmetry than the crystal, the atoms are free to follow. Bonding puts some charge into orbitals that are formally empty, most often under 0.4 of an electron for each orbital and spin, but up to about 0.75 in those that point at the anions around trivalent or tetravalent Mn or Ni. So a d shell's printed occupations add up to more than its ion's count, by about 0.3 for a divalent ion in an oxide, 1 for a trivalent one, 2 for a tetravalent one, and 2 to 4.5 where it is formally empty.", "caveats": ["The reference energies of O₂, F₂, Cl₂ and each metal with a U, and most values of U, were fitted to measured formation enthalpies, which may have included this crystal's."]}, "caution": "Some of these results are doubtful; see the notes after them.", "values": {"volume_Å3_per_atom": 18.48, "density_g_per_cm3": 4.26, "formation_energy_eV_per_atom": -3.024, "band_gap_eV": 1.74, "least_direct_gap_eV": 1.77, "magnetic_order": "ferromagnetic", "net_spin_moment_μB_per_formula_unit": 4.0, "largest_atomic_spin_moment_μB": 3.31}, "structure": {"cell": {"a": 6.293, "c": 9.332}, "sites": [["Cs", "4d", 0, 0.5, 0.25], ["K", "2a", 0, 0, 0], ["Mn", "2b", 0, 0, 0.5], ["F", "4e", 0, 0, 0.2743], ["F", "8h", 0.2893, 0.2893, 0]], "relaxed_in": "r²SCAN+U (U = 1.7 eV on Mn)", "starting_structure": "a calculated one from the Materials Project", "before_relaxation": {"space_group": "Fm-3m", "cell": {"a": 9.218}, "sites": [["Cs", "8c", 0.25, 0.25, 0.25], ["K", "4a", 0, 0, 0], ["Mn", "4b", 0.5, 0.5, 0.5], ["F", "24e", 0.2842, 0, 0]]}}, "notes_on_the_results": {"notes": ["Relaxed Cs₂KMnF₆: space group I4/mmm, 10 atoms in the primitive cell, 18.48 Å³ per atom, 4.26 g/cm³", "The crystal began in space group Fm-3m with 10 atoms in the primitive cell, and lost some of that symmetry.", "Neighbours: Cs has 12 F (4 at 3.15 and 8 at 3.24 Å) [distorted CsF₁₂ cuboctahedron]. K has 6 F (2 at 2.56 and 4 at 2.57 Å) [KF₆ octahedron]. Mn has 6 F (4 at 1.87 and 2 at 2.11 Å) [MnF₆ octahedron, uneven bonds]. F1 has 1 Mn at 2.11 Å, 1 K at 2.56 Å and 4 Cs at 3.15 Å. F2 has 1 Mn at 1.87 Å, 1 K at 2.57 Å and 4 Cs at 3.24 Å. The shortest Cs–K distance is 3.92 Å and Cs–Mn 3.92 Å.", "Formation energy: −3.024 eV per atom, from bcc Cs (space group Im-3m), bcc K (space group Im-3m), Mn's fitted energy and F₂'s fitted energy.", "Magnetism: undecided, since the lowest states are too close to rank with confidence. One has opposed spins and no net moment, and the results here are for another, which is ferromagnetic, with a net moment of 4.00 μB per formula unit (μ₀M = 0.252 T). The moments within atomic spheres, whose radii are about 0.4 of each atom's shortest bond and so grow with it, are Mn 3.31, F1 0.06 μB.", "No state is clearly lower than this one, of those found from four collinear starts. On the structure relaxed from parallel spins, rougher runs with fewer k-points give the states these energies in meV per Mn, by the share of Mn–Mn pairs that are opposed: all at 6.29 Å and half at 6.45 Å, −0.1; half at 6.29 Å and half at 6.45 Å, 0.0; none at 6.29 Å and all at 6.45 Å, 0.0; parallel, 0. With the full k-points, and relaxed only where that promised a gain, the best other state lies 0.1 meV per Mn lower. That is within these runs' error, and here parallel spins are shown. In the rougher runs, an opposed order at 0.0 meV per Mn has a gap in r²SCAN+U that is 0.13 eV wider than parallel spins'.", "Occupations of the d shells' natural orbitals, out of 1 for each spin, with U = 1.7 eV on Mn: Mn, majority 1.00 × 2, 0.99 × 2, 0.34 and minority 0.21, 0.14, 0.08, 0.06 × 2.", "These electrons may settle in several states, and this is the lowest that a search found in this cell. Their orbitals have less symmetry than the starting structure, and the atoms were free to follow. A run that starts from free atoms' orbitals, with high parallel spins, ends instead in a metal. That lies 21 meV per atom above the lowest state that a search of the orbitals finds, with both on a starting guess that a learned potential had relaxed and DFT hadn't.", "Band gap (r²SCAN+U): 1.74 eV, indirect, from the zone-boundary point k = (0.5, 0, 0.5) to the zone-boundary point k = (0.5, 0.5, 0). Both edges belong to the majority spin. The least direct gap within one spin is 1.77 eV, at the zone-boundary point k = (0.5, 0.5, 0.5). Here k is in the reciprocal axes of the conventional cell."]}, "run_times": {"this_calculation": ["The learned potential PET-OMat, first guess at the structure, which DFT may not use (10 atoms): 10 s on 4 vCPUs (Intel Xeon).", "r²SCAN+U single point (10 atoms, 4×4×4 k-mesh, spin-polarised): 8 s on 4 vCPUs (AMD EPYC).", "r²SCAN+U search for the lowest filling of the orbitals, 3 runs (10 atoms, 16 k-points, spin-polarised, light settings): 7 to 86 s each on 4 vCPUs (Intel Xeon), summing to 1.8 min.", "r²SCAN+U single point, 16 runs (spin-polarised): from 6 s (10 atoms, 3×3×3 k-mesh, light settings) to 24 s (10 atoms, 200 k-points) on 4 vCPUs, summing to 2.9 min.", "r²SCAN+U single point (20 atoms, 108 k-points, spin-polarised): 8 s on 16 vCPUs (AMD EPYC).", "r²SCAN+U relaxation (10 atoms, 5×5×5 k-mesh, spin-polarised, 7 steps): 10 s on 16 vCPUs (Intel Xeon).", "r²SCAN+U relaxation (10 atoms, 75 k-points, spin-polarised, 8 steps): 32 s on 4 vCPUs (Intel Xeon).", "r²SCAN+U single point with band energies, 2 runs (10 atoms, 6×6×6 k-mesh, spin-polarised): 8 s (bands at 40 k-points) and 9 s (bands at 59 k-points) on 16 vCPUs (AMD EPYC).", "r²SCAN+U single point with band energies (10 atoms, 6×6×6 k-mesh, bands at 15 k-points, spin-polarised): 24 s on 4 vCPUs (Intel Xeon).", "Together these used 33 vCPU-minutes."]}}